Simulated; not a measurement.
{"formula": "Ag2MnGeS4", "space_group": "I-42m", "property": "Bader charges", "method": {"name": "r²SCAN, with Bader's analysis of the density", "program": "our DFT code", "known_error": "In our tests on over 100 crystals, our DFT code's and VASP's mean charges of an element differed by 0.01 e in the median, and by about 0.3 e at most, in perchlorates, where our DFT code's match a calculation with all the electrons."}, "notes": ["A Bader charge is not an oxidation state: in a salt it's usually smaller, and in an alloy it also counts how the atoms share the space.", "Our own script averages the atoms' charges, and gives any maximum of the density on a bond between two like atoms of a non-metal or metalloid to those atoms.", "The remaining notes are on the crystal's structure and ground state.", "r²SCAN can choose the wrong magnetic order, or give one to a crystal that really has none."], "caution": "The crystal's structure or ground state is in some doubt; see the notes after the results.", "structure": {"cell": {"a": 5.475, "c": 11.79}, "sites": [["Ag", "4d", 0, 0.5, 0.25], ["Mn", "2a", 0, 0, 0], ["Ge", "2b", 0, 0, 0.5], ["S", "8i", 0.2346, 0.2346, 0.3892]], "relaxed_in": "r²SCAN", "starting_structure": "a calculated one from the Alexandria database"}, "values": {"mean_charges_e": {"Ag": 0.44, "Mn": 1.24, "Ge": 1.43, "S": -0.89}, "mean_basin_volumes_Å3": {"Ag": 22.0, "Mn": 14.5, "Ge": 13.2, "S": 26.3}}, "ground_state": {"method": "r²SCAN", "program": "our DFT code", "energy_above_hull_meV_per_atom": 22, "magnetic_order": "antiferromagnetic"}, "notes_on_the_results": {"notes": ["The remaining notes are on the crystal's structure and ground state.", "The crystal lies 22 meV per atom above another structure of this formula, one built by analogy with a form of Li₂MnGeS₄, in space group Pna2_1.", "Without a U, the gap in r²SCAN of a compound with moments on an open d shell can be several times too narrow."]}, "run_times": {"this_property": ["Our DFT code, r²SCAN single point with Bader charges (16 atoms, 128 k-points, spin-polarised): 38 s on 16 vCPUs (AMD EPYC)."]}}